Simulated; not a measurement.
{"material": "Pm-3m MgAg(100) on Pm-3m Ni₃Ge(100)", "family": "joints between two conductors", "design": {"substrate": "Ni3Ge", "film": "MgAg", "fit": 1}, "method": "One abrupt interface between two stoichiometric slabs in vacuum, at 0 K, with the film strained to the substrate. Indices are on the axes of each space group's standard setting. Each crystal was relaxed beforehand in r²SCAN+rVV10 in VASP. The learned potential PET-MAD ranked its faces and endings, and with D3 chose the arrangement, and but for magnetic metals and some other magnets set the film's thinning and inner displacements and each slab's far face, which DFT holds as they are. r²SCAN+rVV10 in our DFT code (PAW, 480 eV, dipole correction) relaxed up to 6 Å on each side of the interface, and the same atoms of each slab alone, for up to three pairs of endings. The values are those of the pair with the highest work of separation less the cost of its two cuts, which is the potential's less what the bare slabs gain in DFT.", "check_against_measurements": {"summary": "The works were compared with published values for 30 pairs. The 6 pairs of solid elements, whose values rest on estimated surface energies, were 0.27 J/m² off (root mean square), but the 24 of a metal on a carbide, nitride or boride, mostly measured as liquid drops and then raised by 28% (the median by which the solid metals' calculated surface energies exceed their liquids' measured surface tensions), were 1.3 J/m² too high on average, and their differences hardly beat predicting none (1.15 against 1.26 J/m²). The work functions of 41 faces, nearly all of elements, were 0.31 eV off, and 0.11 eV too low on average. Works between other compounds, and the distance, are unchecked. About a fifth of the library was added after this comparison: most of its magnets, ordered alloys and semimetals, every crystal of over 24 atoms, and those with Pr, Nd or a noble gas.", "properties": {"work of separation": {"bar": "missed, with an error in a change of 1.18 J/m², against a bar of 0.45 and 1.44 for predicting no change", "least_change_taken_as_resolved": "1.45 J/m²"}, "contact potential": {"bar": "missed, with an error in a change of 0.41 eV, against a bar of 0.30 and 0.82 for predicting no change", "least_change_taken_as_resolved": "0.45 eV"}}}, "warnings": ["Nothing tests how far the two crystals would react in time, or whether this interface could be grown. Other faces, endings or oxygen contents can give very different values."], "substrate": {"formula": "Ni3Ge", "space_group": "Pm-3m", "lattice_lengths_A": [3.523, 3.523, 3.523], "face": "(100)", "cells_in_the_ending": 1, "outer_planes_before_relaxing": "Ni₂, NiGe at 1.8 Å", "on_the_relaxed_bare_face": "each element's outermost atom lies at a depth of 0.0 Å for Ni and 1.7 Å for Ge", "bare_work_function_eV": 5.07}, "film": {"formula": "MgAg", "space_group": "Pm-3m", "lattice_lengths_A": [3.286, 3.286, 3.286], "face": "(100)", "cells_in_the_ending": 1, "outer_planes_before_relaxing": "Mg, Ag at 1.6 Å", "on_the_relaxed_bare_face": "each element's outermost atom lies at a depth of 0.0 Å for Mg and 1.6 Å for Ag", "note": "The lattice lengths are the unstrained crystal's, and the bare levels the strained film's.", "bare_work_function_eV": 3.45}, "fit": "5 cells of MgAg(100) on 4 of Ni₃Ge(100), with [02-1] along [010], in 49.6 Å² and 104 atoms; the film is strained by −4.1% and −4.1% in the plane and +6.7% along its normal", "values": {"work_of_separation_J_per_m2": 3.11, "shortest_distance_across_A": 2.36, "contact_potential_eV": -1.62}, "standard_errors": {}, "definitions": {"work_of_separation_J_per_m2": "The energy to part the interface into two relaxed slabs, with the film still strained.", "shortest_distance_across_A": "The shortest distance between an atom of the substrate and one of the film.", "contact_potential_eV": "The film's work function less the substrate's, on the bare faces that join."}, "search": ["the learned potential PET-MAD, with D3's dispersion, relaxed 32 placings of 4 pairs of endings, and has a work of separation of 3.48 J/m² for this one", "Ni₃Ge ends, before relaxing and in one cell of its face, in Ni₂, NiGe at 1.8 Å", "MgAg ends, before relaxing and in one cell of its face, in Mg, Ag at 1.6 Å"], "other_endings": ["in the same DFT with MgAg ending in Ag, Mg at 1.6 Å, which ranks 0.21 J/m² behind: contact potential −0.90 eV and work of separation 2.91 J/m², with a bare work function of 4.17 eV for MgAg and Ag–Ni nearest across (its joined cell's furthest atom, of Ag, moved 0.48 Å)", "in the same DFT with Ni₃Ge ending in NiGe, Ni₂ at 1.8 Å, which ranks 0.95 J/m² behind: contact potential −0.99 eV and work of separation 2.13 J/m², with a bare work function of 4.45 eV for Ni₃Ge and Mg–Ni nearest across (its joined cell's furthest atom, of Ni, moved 0.22 Å)"], "bonding": "shortest distance across 2.36 Å (Mg–Ni, the film's atom first); contacts within 1.17 times their covalent radii and 0.7 Å of both atoms' shortest: Mg–Ni 36.3 per nm² at 2.36–3.10 Å", "structure": {"cell_A": [[7.046, 0.0, 0.0], [0.0, 7.046, 0.0], [0.0, 0.0, 40.32]], "symbols": "Ni Ge Ni Ni Ni Ge Ni Ni Ni Ge Ni Ni Ni Ge Ni Ni Ni Ge Ni Ni Ni Ge Ni Ni Ni Ge Ni Ni Ni Ge Ni Ni Ni Ge Ni Ni Ni Ge Ni Ni Ni Ge Ni Ni Ni Ge Ni Ni Ni Ge Ni Ni Ni Ge Ni Ni Ni Ge Ni Ni Ni Ge Ni Ni Ag Mg Ag Mg Ag Mg Ag Mg Ag Mg Ag Mg Ag Mg Ag Mg Ag Mg Ag Mg Ag Mg Ag Mg Ag Mg Ag Mg Ag Mg Ag Mg Ag Mg Ag Mg Ag Mg Ag Mg", "substrate_atoms": 64, "positions_from_the_learned_potential_A": [[1.76, 1.76, 6.94], [0.0, 0.0, 6.95], [7.04, 1.76, 8.66], [1.76, 0.0, 8.66], [1.76, 1.76, 10.42], [7.05, 7.05, 10.44], [0.0, 1.76, 12.17], [1.76, 0.0, 12.17], [1.76, 1.76, 13.93], [0.0, 0.0, 13.93], [0.0, 1.76, 15.7], [1.77, 0.02, 15.68], [1.83, 1.78, 17.48], [7.02, 0.06, 17.4], [0.01, 1.76, 19.1], [1.66, 7.02, 19.18], [1.76, 5.28, 6.94], [0.0, 3.52, 6.95], [7.04, 5.29, 8.66], [1.76, 3.52, 8.66], [1.76, 5.28, 10.42], [7.05, 3.52, 10.44], [0.0, 5.28, 12.17], [1.76, 3.52, 12.17], [1.76, 5.28, 13.93], [0.0, 3.52, 13.93], [7.04, 5.29, 15.71], [1.77, 3.52, 15.69], [1.86, 5.31, 17.36], [0.03, 3.46, 17.39], [7.04, 5.28, 18.8], [1.75, 3.65, 19.17], [5.28, 1.76, 6.94], [3.52, 0.0, 6.95], [3.52, 1.76, 8.66], [5.28, 0.0, 8.66], [5.28, 1.76, 10.42], [3.52, 7.05, 10.44], [3.52, 1.76, 12.17], [5.28, 0.0, 12.17], [5.28, 1.76, 13.93], [3.52, 0.0, 13.93], [3.52, 1.76, 15.69], [5.27, 0.0, 15.68], [5.22, 1.73, 17.49], [3.5, 0.04, 17.53], [3.53, 1.77, 19.41], [5.29, 6.92, 19.2], [5.28, 5.28, 6.94], [3.52, 3.52, 6.95], [3.52, 5.29, 8.66], [5.28, 3.52, 8.66], [5.28, 5.28, 10.42], [3.52, 3.52, 10.44], [3.52, 5.28, 12.17], [5.28, 3.52, 12.17], [5.28, 5.28, 13.93], [3.52, 3.52, 13.93], [3.52, 5.28, 15.64], [5.28, 3.51, 15.69], [5.18, 5.27, 17.37], [3.55, 3.49, 17.53], [3.52, 5.28, 19.14], [5.4, 3.54, 19.17], [4.97, 6.02, 33.38], [5.67, 1.09, 31.68], [4.97, 6.02, 29.92], [5.68, 1.09, 28.18], [4.97, 6.02, 26.43], [5.68, 1.11, 24.69], [5.04, 6.03, 22.97], [5.64, 1.33, 21.18], [6.38, 3.21, 33.38], [0.04, 5.32, 31.68], [6.38, 3.2, 29.92], [0.04, 5.32, 28.18], [6.38, 3.2, 26.43], [0.04, 5.32, 24.74], [6.38, 3.27, 22.98], [0.07, 5.33, 21.14], [2.15, 4.61, 33.38], [2.85, 6.73, 31.68], [2.15, 4.61, 29.92], [2.86, 6.73, 28.18], [2.15, 4.61, 26.43], [2.87, 6.72, 24.69], [2.09, 4.6, 23.0], [3.08, 6.75, 21.19], [3.56, 1.8, 33.38], [4.26, 3.91, 31.68], [3.56, 1.8, 29.92], [4.27, 3.91, 28.18], [3.56, 1.8, 26.43], [4.26, 3.92, 24.69], [3.55, 1.8, 23.02], [4.03, 3.89, 21.2], [0.74, 0.39, 33.38], [1.44, 2.5, 31.68], [0.74, 0.39, 29.92], [1.45, 2.5, 28.18], [0.74, 0.39, 26.43], [1.44, 2.49, 24.7], [0.74, 0.33, 23.0], [1.45, 2.26, 21.18]], "relaxed_positions_A": [[1.76, 1.76, 6.94], [0.0, 0.0, 6.95], [7.04, 1.76, 8.66], [1.76, 0.0, 8.66], [1.76, 1.76, 10.42], [7.05, 7.05, 10.44], [0.0, 1.76, 12.17], [1.76, 0.0, 12.17], [1.76, 1.76, 13.93], [0.0, 0.0, 13.93], [0.0, 1.76, 15.7], [1.77, 0.02, 15.7], [1.83, 1.78, 17.5], [7.02, 0.07, 17.4], [0.01, 1.76, 19.12], [1.66, 7.02, 19.19], [1.76, 5.28, 6.94], [0.0, 3.52, 6.95], [7.04, 5.29, 8.66], [1.76, 3.52, 8.66], [1.76, 5.28, 10.42], [7.05, 3.52, 10.44], [0.0, 5.28, 12.17], [1.76, 3.52, 12.17], [1.76, 5.28, 13.93], [0.0, 3.52, 13.93], [7.05, 5.29, 15.74], [1.77, 3.52, 15.7], [1.87, 5.32, 17.39], [0.02, 3.45, 17.39], [7.04, 5.28, 18.8], [1.76, 3.63, 19.17], [5.28, 1.76, 6.94], [3.52, 0.0, 6.95], [3.52, 1.76, 8.66], [5.28, 0.0, 8.66], [5.28, 1.76, 10.42], [3.52, 7.05, 10.44], [3.52, 1.76, 12.17], [5.28, 0.0, 12.17], [5.28, 1.76, 13.93], [3.52, 0.0, 13.93], [3.52, 1.76, 15.69], [5.27, 0.01, 15.7], [5.22, 1.74, 17.5], [3.51, 0.04, 17.54], [3.53, 1.77, 19.42], [5.29, 6.94, 19.2], [5.28, 5.28, 6.94], [3.52, 3.52, 6.95], [3.52, 5.29, 8.66], [5.28, 3.52, 8.66], [5.28, 5.28, 10.42], [3.52, 3.52, 10.44], [3.52, 5.28, 12.17], [5.28, 3.52, 12.17], [5.28, 5.28, 13.93], [3.52, 3.52, 13.93], [3.52, 5.28, 15.64], [5.28, 3.5, 15.7], [5.17, 5.27, 17.39], [3.54, 3.49, 17.53], [3.52, 5.28, 19.18], [5.39, 3.54, 19.18], [4.96, 6.02, 33.44], [5.67, 1.08, 31.74], [4.97, 6.02, 29.97], [5.67, 1.08, 28.24], [4.97, 6.02, 26.48], [5.68, 1.11, 24.75], [5.05, 6.03, 23.0], [5.64, 1.33, 21.21], [6.37, 3.2, 33.44], [0.03, 5.31, 31.74], [6.38, 3.2, 29.97], [0.04, 5.31, 28.24], [6.38, 3.2, 26.48], [0.03, 5.31, 24.81], [6.39, 3.27, 23.01], [0.06, 5.32, 21.16], [2.15, 4.61, 33.44], [2.85, 6.72, 31.74], [2.15, 4.61, 29.97], [2.85, 6.72, 28.24], [2.15, 4.61, 26.48], [2.86, 6.71, 24.75], [2.08, 4.59, 23.02], [3.07, 6.75, 21.23], [3.55, 1.79, 33.44], [4.26, 3.9, 31.74], [3.56, 1.79, 29.97], [4.26, 3.9, 28.24], [3.56, 1.79, 26.48], [4.26, 3.91, 24.75], [3.55, 1.79, 23.05], [4.05, 3.87, 21.24], [0.74, 0.38, 33.44], [1.44, 2.49, 31.74], [0.74, 0.38, 29.97], [1.45, 2.49, 28.24], [0.74, 0.38, 26.48], [1.43, 2.47, 24.76], [0.72, 0.31, 23.02], [1.46, 2.24, 21.21]], "largest_force_eV_per_A": 0.015}, "run_times": ["structure search with the learned potential PET-MAD and D3 (104 atoms): 124 s on 16 vCPUs (Intel Xeon).", "r²SCAN+rVV10 relaxation of a slab in our DFT code, 7 runs (40 to 104 atoms): 26 to 192 s each on 16 vCPUs (AMD EPYC, Intel Xeon).", "r²SCAN+rVV10 single point of a slab in our DFT code, 7 runs (40 to 104 atoms): 46 to 650 s each on 16 vCPUs (AMD EPYC)."]}